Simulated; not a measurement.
{"formula": "C5H11MnNO6", "space_group": "Cc", "property": "magnetic ordering temperature, exchange couplings and magnons", "method": {"name": "r²SCAN+U+rVV10 (U = 1.7 eV on Mn) fit to collinear orders' energies, with a classical Monte Carlo", "program": "The DFT code and UppASD 6.0.2", "known_error": "On oxides and fluorides with a U it was mostly too low, and came within a quarter of the measured ordering temperature for 7 of 9 in our first test but only 1 of 11 in a second, where it gave 0.1 to 2 times the measured one, and it was far too high for a ferromagnetic iodide."}, "notes": ["The couplings are from the energies of collinear orders, with the relaxed crystal held. 16 runs were made, in cells of up to 96 atoms. The k-meshes have 12 to 24 points.", "The magnons are from linear spin-wave theory without anisotropy.", "The Curie–Weiss temperature is much rougher than an ordering temperature, and can have the wrong sign where couplings compete.", "A coupling's neighbours are the number of such pairs that an atom of its first site has, on average.", "With the same couplings, quantum spins S would have mean-field and Curie–Weiss temperatures (S + 1)/S times as large as these classical ones.", "With a U the couplings and magnons may still be too strong. Classical spins order too low, which can hide that in the temperature.", "The remaining notes are on the crystal's structure and ground state.", "In our tests on oxides of divalent Mn or Ni, the gap in r²SCAN with a U was mostly too narrow, by up to 1.8 eV.", "r²SCAN+U+rVV10 can choose the wrong magnetic order, or give one to a crystal that really has none."], "caution": "The crystal's structure or ground state is in some doubt; see the notes after the results.", "structure": {"cell": {"a": 14.338, "b": 8.313, "c": 8.728, "beta": 121.8}, "sites": [["N", "4a", 0.0039, 0.1976, 0.0073], ["H", "4a", 0.0116, 0.3926, 0.8612], ["H", "4a", 0.0631, 0.2072, 0.8339], ["H", "4a", 0.0535, 0.336, 0.5186], ["H", "4a", 0.114, 0.3622, 0.199], ["H", "4a", 0.1129, 0.1676, 0.2863], ["H", "4a", 0.1766, 0.1968, 0.1595], ["H", "4a", 0.2701, 0.0425, 1.0295], ["H", "4a", 0.2964, 0.4369, 0.4468], ["H", "4a", 0.4179, 0.2626, 0.2275], ["H", "4a", 0.4418, 0.2531, 0.5212], ["H", "4a", 0.4914, 0.4265, 0.49], ["Mn", "4a", 0.3025, 0.2514, 0.7679], ["C", "4a", 0.0544, 0.2031, 0.5201], ["C", "4a", 0.1094, 0.2331, 0.1755], ["C", "4a", 0.2655, 0.4752, 0.005], ["C", "4a", 0.3298, 0.0281, 0.514], ["C", "4a", 0.4984, 0.2368, 0.3451], ["O", "4a", 0.1448, 0.1317, 0.6037], ["O", "4a", 0.2515, 0.3331, 0.948], ["O", "4a", 0.2467, 0.4752, 0.622], ["O", "4a", 0.3572, 0.1644, 0.5899], ["O", "4a", 0.3663, 0.03, 0.9237], ["O", "4a", 0.4629, 0.3682, 0.9358]], "relaxed_in": "r²SCAN+U+rVV10 (U = 1.7 eV on Mn)", "starting_structure": "a measured one from the Crystallography Open Database"}, "values": {"neel_temperature_K": 9.3, "mean_field_temperature_K": 13, "curie_weiss_temperature_K": -13, "model_keeps_the_order": true, "magnon_bandwidth_meV": 1.4, "fastest_magnon_speed_km_per_s": 0.77, "mean_spins_with_what_they_induce_μB": {"Mn": 5.0}, "chief_couplings": [{"pair": "Mn–Mn", "distance_Å": 6.01, "neighbours": 2, "spins": "opposed", "J_meV": -0.66}, {"pair": "Mn–Mn", "distance_Å": 6.04, "neighbours": 2, "spins": "opposed", "J_meV": -0.48}, {"pair": "Mn–Mn", "distance_Å": 6.12, "neighbours": 2, "spins": "opposed", "J_meV": -0.55}, {"pair": "Mn–Mn", "distance_Å": 8.29, "neighbours": 2, "spins": "parallel", "J_meV": -0.01}, {"pair": "Mn–Mn", "distance_Å": 8.31, "neighbours": 2, "spins": "parallel", "J_meV": -0.01}]}, "measured": ["Measured: Néel temperature 8.5 K (roughly, by magnetometry)."], "ground_state": {"method": "r²SCAN+U+rVV10", "program": "dft", "energy_above_hull_meV_per_atom": 120, "magnetic_order": "antiferromagnetic"}, "notes_on_the_results": {"notes": ["They are fitted to E = −Σ J e·e over pairs of unit vectors, so a positive J favours parallel spins. There are 7 couplings, out to 8.7 Å, which take in those of longer bonds. Of the couplings, 2 are too small to tell from none, and taken as none. The fit misses the energies by 0.00 meV per spin, where those energies span 3.4 meV per spin.", "All of one atom's couplings add up to: Mn +3.36 meV. In such a sum each counts as positive where it favours this order. In the model, parallel spins lie 3.4 meV per spin above this order, with the structure held.", "In the model this order is stable against every small turn, so no spiral, canting or other order lies lower.", "The remaining notes are on the crystal's structure and ground state.", "In rougher runs, whose k-points may differ, another magnetic order has nearly the lowest one's energy, and a gap in r²SCAN+U+rVV10 that is about 0.4 eV narrower."]}, "run_times": {"this_property": ["r²SCAN+U+rVV10 single point, 16 runs (spin-polarised): from 18 s (48 atoms, 24 k-points) to 35 s (96 atoms, 15 k-points) on 16 vCPUs (AMD EPYC), summing to 7.6 min.", "UppASD, classical Heisenberg Monte Carlo temperature scan with the model's ground state and spin waves (2 spins and 10 couplings per cell, supercells of some thousands of spins): 27 s on 16 vCPUs (AMD EPYC).", "Together these used 2.2 vCPU-hours."]}}